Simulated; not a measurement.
{"formula": "Ag3AsS4", "space_group": "P-43n", "property": "Seebeck coefficient against doping and temperature", "of": {"carriers": "holes"}, "method": {"name": "Boltzmann equation at a constant relaxation time, on HSE06's bands with spin–orbit coupling, as our own script fitted them to its levels and r²SCAN's", "program": "The DFT code and BoltzTraP2 26.3.1", "known_error": "In our tests on 16 doped crystals with gaps under 1 eV in r²SCAN, it missed 66 measured coefficients by 20 μV/K in the median, and nine in ten by under 70."}, "notes": ["BoltzTraP2 interpolated the bands from 96 k-points that symmetry leaves distinct, and misses further points near the edges by about 2 meV.", "Each mass is that of one parabolic band with as many holes and the same conductivity or Seebeck coefficient.", "While one sign of carrier conducts, the coefficient depends on how the relaxation time changes with energy, and not on its length. The second set of values has scattering in proportion to the density of states, which in doped crystals missed measurements by more, nearly always falling short, and sometimes had the wrong sign.", "The highest power factor is sought among the dopings of 10¹⁷ to 10²¹ per cm³ that give the coefficient the carriers' own sign, and leave the Fermi level within 0.5 eV of the gap.", "Doping only moves the Fermi level in the static crystal's bands, which is crude at 10²¹ per cm³. Phonon drag and polarons are left out, and whether the crystal can be so doped or so heated isn't calculated.", "The remaining notes are on the crystal's structure and ground state.", "r²SCAN puts Cu's and Ag's filled d levels too high, so such a compound's gap is typically 0.6 to 1.1 eV too narrow, and can close."], "caution": "Some of these results are doubtful; see the notes after them.", "structure": {"cell": {"a": 7.022}, "sites": [["Ag", "6c", 0.25, 0.5, 0], ["As", "2a", 0, 0, 0], ["S", "8e", 0.18, 0.18, 0.18]], "relaxed_in": "r²SCAN", "starting_structure": "a calculated one from the Open Quantum Materials Database"}, "values": {"net_doping_per_cm3": [1e+18, 1e+19, 1e+20, 1e+21], "seebeck_coefficient_microvolt_per_K": {"300 K": [646, 449, 256, 94], "600 K": [729, 531, 334, 145], "900 K": [764, 567, 369, 173]}, "seebeck_coefficient_with_scattering_by_density_of_states_microvolt_per_K": {"300 K": [576, 379, 195, 56], "600 K": [684, 486, 292, 125], "900 K": [640, 541, 346, 162]}, "conductivity_over_relaxation_time_1e18_per_ohm_m_s": {"300 K": [0.03, 0.3, 3.0, 26], "600 K": [0.026, 0.26, 2.5, 23], "900 K": [0.022, 0.22, 2.2, 20]}, "undoped_seebeck_coefficient_microvolt_per_K": {"900 K": -458}, "undoped_seebeck_coefficient_with_scattering_by_density_of_states_microvolt_per_K": {"900 K": -740}, "undoped_conductivity_over_relaxation_time_1e18_per_ohm_m_s": {"900 K": 0.002}, "undoped_carriers_of_each_sign_per_cm3": {"900 K": 1.7e+16}, "fermi_level_below_the_valence_band_top_eV": {"300 K": [-0.12, -0.06, 0.0, 0.1], "600 K": [-0.31, -0.19, -0.07, 0.08], "900 K": [-0.52, -0.34, -0.16, 0.04]}, "conductivity_mass_in_electron_masses": {"300 K": [0.94, 0.94, 0.95, 1.1], "600 K": [1.1, 1.1, 1.1, 1.2], "900 K": [1.3, 1.3, 1.3, 1.4]}, "seebeck_mass_in_electron_masses": {"300 K": [3.3, 3.3, 3.3, 3.3], "600 K": [3.1, 3.1, 3.1, 2.9], "900 K": [2.7, 2.7, 2.7, 2.5]}, "highest_power_factor_over_relaxation_time_1e10_W_per_m_K2_s": {"300 K": 26, "600 K": 50, "900 K": 61}, "doping_at_that_power_factor_per_cm3": {"300 K": 4e+20, "600 K": 7e+20, "900 K": 9e+20}, "seebeck_coefficient_at_that_power_factor_microvolt_per_K": {"300 K": 144, "600 K": 172, "900 K": 183}, "gap_of_these_bands_eV": 1.38}, "ground_state": {"method": "r²SCAN", "program": "dft", "energy_above_hull_meV_per_atom": 34, "magnetic_order": "none"}, "notes_on_the_results": {"notes": ["The bands are r²SCAN's, corrected by a fit to HSE06's own levels at 34 k-points. Near the edges the fit misses a point that is left out of it by about 2 meV, on average.", "The bands have a gap of 1.38 eV, against a gap of 0.69 eV in r²SCAN with spin–orbit coupling.", "Within 0.3 eV of their top, the valence bands have maxima at Γ (one valley, shared by 3 bands), at M (3 valleys, 0.01 eV lower) and at X (3 valleys, in one spin–orbit branch, 0.28 eV lower). Valleys with a barrier of under 15 meV between them count as one. Where the coupling parts the spins, a valley that is named for a point may lie beside it.", "At 900 K and light doping, the undoped crystal's own electrons and holes shrink the second set's values, which then hang on the gap.", "The undoped values hang on the gap, and the coefficient above all on the assumption that electrons and holes have the same relaxation time. At 900 K they hold only for a perfect crystal, since a real one's defects can outnumber so few carriers. At 900 K the coefficient can be tens of μV/K off, since the sums count no state over 18 kT from the Fermi level. At 300 and 600 K the gap is too wide for the sums to give them.", "The remaining notes are on the crystal's structure and ground state.", "The crystal lies 34 meV per atom above another structure of this formula, a measured one (COD 1509825) in space group Pmn2_1."]}, "run_times": {"this_property": ["r²SCAN+SOC single point with band energies, 4 runs (16 atoms, 54 k-points): from 24 s (bands at 4 k-points) to 1.9 min (bands at 64 k-points) on 16 vCPUs (Intel Xeon), summing to 4.5 min.", "Gaussian-process model of a hybrid's correction to the bands, 3 runs: 1 to 2 s each on 4 vCPUs (Intel Xeon), summing to 4 s.", "HSE06+SOC single point with band energies, 5 runs (16 atoms, 3×3×3 k-mesh, bands at 6 k-points, light settings): 2.7 to 3.4 min each on 32 vCPUs (Intel Xeon), summing to 15 min.", "BoltzTraP2, band interpolation and Boltzmann transport (16 atoms, 14 bands, 96 irreducible k-points): 4 s on 4 vCPUs (Intel Xeon).", "BoltzTraP2, band interpolation and search for valleys (16 atoms, 14 bands, 96 irreducible k-points): 2 s on 4 vCPUs (Intel Xeon).", "Together these used 9.3 vCPU-hours."]}}